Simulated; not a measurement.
{"formula": "GaAl2N3", "space_group": "Cm", "property": "surface energy and band edges", "of": {"face": "(0 0 1)", "terminations": ["Al, with N at 0.52 Å, N at 0.93 Å and Al at 1.98 Å beneath it as cut", "Ga, with N at 1.12 Å, N at 1.47 Å, Al at 2.01 Å and Ga at 2.41 Å beneath it as cut"]}, "method": {"name": "r²SCAN on a slab", "program": "dft"}, "notes": ["The cut breaks 11.1 Ga–N (1.94 to 1.96 Å) and 5.6 Al–N (1.90 Å) bonds per nm², for the two new faces together.", "The slab's two sides differ, so its energy and stress are their means, and any pair of numbers is in the order of the terminations.", "The slab is bare and stoichiometric. A learned potential (PET-OMat) chose its cut.", "The remaining notes are on the crystal's structure and ground state.", "The gap in r²SCAN is typically 20 to 30% too narrow, by our tests."], "caution": "Some of these results are doubtful; see the notes after them.", "values": {"mean_surface_energy_J_per_m2": null, "ionisation_energy_eV": null, "electron_affinity_eV": null}, "structure": {"cell": {"a": 11.475, "b": 3.131, "c": 7.414, "beta": 104.81}, "sites": [["Ga", "2a", 0, 0, 0], ["Ga", "2a", 0.3325, 0, 0.6641], ["Al", "2a", 0.0556, 0, 0.6086], ["Al", "2a", 0.3866, 0, 0.2773], ["Al", "2a", 0.6655, 0, 0.3325], ["Al", "2a", 0.7208, 0, 0.945], ["N", "2a", 0.1281, 0, 0.8691], ["N", "2a", 0.1785, 0, 0.4785], ["N", "2a", 0.4621, 0, 0.5367], ["N", "2a", 0.5144, 0, 0.1574], ["N", "2a", 0.7913, 0, 0.2067], ["N", "2a", 0.8451, 0, 0.8202]], "relaxed_in": "r²SCAN", "starting_structure": "a calculated one from the Materials Project", "slab": {"atoms": 36, "thickness_A": 21.5, "surface_cell": {"a": 3.13, "b": 5.95, "gamma": 105.3}}}, "ground_state": {"method": "r²SCAN", "program": "dft", "energy_above_hull_meV_per_atom": 6, "magnetic_order": "none"}, "notes_on_the_results": {"notes": ["As cut, the slab has an electric field inside, from a polar cut or from charge that passes between its sides, and it wasn't relaxed. Another termination of this face needn't have one. Such a field tilts a slab's levels, and makes its energy depend on its thickness. So its figures are unreliable, and none is given as a value."], "on_the_method": {"known_error": "None applies, since it gives no value."}}, "run_times": {"this_property": ["The learned potential PET-OMat, first guess at the structure, which DFT may not use (12 atoms): 5 s on 4 vCPUs (AMD EPYC).", "The learned potential PET-OMat, screening and relaxations of candidate slabs, 4 runs (at most 128 atoms): from 47 s (1 face) to 11 min (14 faces) on 16 vCPUs (AMD EPYC), summing to 16 min.", "r²SCAN single point, 16 runs: from 10 s (24 atoms, 28 k-points, cell with vacuum) to 2.8 min (48 atoms, 126 k-points, cell with vacuum) on 16 vCPUs (AMD EPYC), summing to 13 min.", "r²SCAN single point, 7 runs: from 8 s (12 atoms, 108 k-points) to 54 s (48 atoms, 12 k-points, cell with vacuum) on 4 vCPUs, summing to 2.8 min.", "r²SCAN relaxation in a fixed cell, 2 runs (48 atoms, cell with vacuum): 58 s (6 k-points, 5 steps) and 65 s (12 k-points, 4 steps) on 4 vCPUs.", "r²SCAN relaxation in a fixed cell, 5 runs (cell with vacuum): from 14 s (24 atoms, 18 k-points, 6 steps) to 62 s (36 atoms, 84 k-points, 5 steps) on 16 vCPUs (AMD EPYC), summing to 2.7 min.", "r²SCAN single point with band energies, 2 runs (72 atoms, cell with vacuum): 69 s (14 k-points, bands at 23 k-points) and 81 s (12 k-points, bands at 29 k-points) on 16 vCPUs (AMD EPYC).", "r²SCAN single point with band energies, 2 runs (12 atoms, bands at 1 k-point): 7 s (48 k-points) and 7 s (60 k-points) on 4 vCPUs (AMD EPYC).", "HSE06 single point (12 atoms, 48 k-points): 13 s on 16 vCPUs (AMD EPYC).", "HSE06 single point, 3 runs (cell with vacuum): from 3.8 min (48 atoms, 4 k-points) to 7.6 min (48 atoms, 6 k-points) on 16 vCPUs (AMD EPYC), summing to 18 min.", "Together these used 14 vCPU-hours.", "These runs were for 5 cuts of its faces together."]}}